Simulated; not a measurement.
{"property": "adsorption energy", "adsorbate": "S", "adsorbate_name": "sulfur atom", "adsorbate_formula": "S", "surface": "amorphous SiO₂ with 4.1 OH per nm²", "series": ["Adsorption of single atoms on amorphous SiO₂ with 4.1 OH per nm², changing the element", "Adsorption of S on hydroxylated amorphous oxides, changing the oxide", "Adsorption of S on hydroxylated SiO₂, changing its form and face", "Adsorption of S on the metals, nitrides and oxides that meet in selective deposition, changing the surface"], "definition": "The energy of the slab with one adsorbate, less those of the relaxed clean slab and the free adsorbate, so that a negative one means binding. It has no zero-point, thermal or spin–orbit term.", "method": "Plane-wave PAW DFT, with a dipole correction and Gaussian smearing of 0.01 eV, extrapolated to none. r²SCAN+rVV10 relaxed the slabs at a cutoff of 570 eV with the Γ point. rev-vdW-DF2, RPBE-D3, HSE06-D3 and ωB97M-V are self-consistent single points on those structures, at 510 eV (570 for ωB97M-V). D3 is the dftd3 library's, with zero damping for RPBE and Becke–Johnson damping for HSE06. The free adsorbate is in a box, at Γ. The DFT code's cutoffs are the middle of a smooth edge, and its single points have its search for lower electronic states. The slab's runs have no spin, and that with the adsorbate was tested for a magnetic state.", "slab": "The slab was cut from a glass that the learned potential PET-MAD-S 1.6 quenched from the melt, and that r²SCAN+rVV10 relaxed to zero stress. Its lower part is held, and the cut bonds there are capped with H or OH. That potential chose which silanols to condense, and annealed the top, and r²SCAN+rVV10 then chose among several forms. Its cell has 60 O, 29 Si and 12 H, and one adsorbate on one side, which is 0.69 per nm².", "search": "The learned potential PET-MAD with D3 proposed poses from 64 starts and 8 further moves. DFT took a few steps in 20 trials, starting with 0 or 2 unpaired electrons, and went on to relax 5. The search didn't look for reactions with the surface or for sites beneath it, which may lie lower. Starts were put in contact, so a barrier may lie between the gas and a structure here.", "known_errors": "Against 14 measured energies of small molecules on hydroxylated silica, r²SCAN+rVV10 failed our check. It missed them by 0.51 eV on average (95% of their mean), mostly binding too strongly, and changes between like cases by 0.30 eV (326%). The other methods' errors in the energies were 83% in rev-vdW-DF2, 78% in RPBE-D3, 101% in HSE06-D3 and 93% in ωB97M-V. All but one of those cases set a powder against the best site of a small patch of glass, which has deep hollows and strained Si. They leave out additions across a Si–O bond, by a rule made after the first results. On quartz, the one crystal, r²SCAN+rVV10's error was 5%. None of those adsorbates was a radical or a reactive fragment. In 76 adsorptions of molecules on silicon and, less often, its oxide and nitride, mostly weak ones, the mean differences from our values corrected to CCSD(T) were 8% (0.05 eV) for r²SCAN+rVV10, 10% for rev-vdW-DF2, 12% for ωB97M-V, 15% for RPBE-D3 and 17% for HSE06-D3. In 70 random cases, two searches that were at least as thorough as this one differed by over 0.05 eV in five (by up to 1.2 eV, or about 50%), and in a sixth only one of them found a minimum with the molecule whole. So a lower structure is missed in a few per cent or more. In 25 cases, 1.3 to 2 times the area moved the energy by 0.02 eV on average (1%), and 0.19 at most. In 27 cases on nine crystalline faces, a slab half as thick again moved it by 0.01 eV on average (1%) and 0.08 at most, but on rutile TiO₂(110) the thickness moved it by up to 0.3 eV (12%). ", "notes": ["This is one patch of 1.5 nm² of one glass, whose sites differ from each other and from other patches'. It has strained small rings, and hollows about 5 Å deep.", "The energies here count from a higher, metastable form."], "adsorption_energy_eV": {"r²SCAN+rVV10": -1.59, "rev-vdW-DF2": -1.76, "RPBE-D3": -1.68, "HSE06-D3": -1.67, "ωB97M-V": -1.53}, "in_r²SCAN+rVV10": {"geometry": {"about": "A bond here is a distance within 0.4 Å of the sum of two covalent radii, or 0.3 Å with H.", "binding": "It is bonded to 1 O and 1 Si of the surface. Within the slab 1 Si–O bond opened.", "bonds_to_the_surface": {"adsorbate S to surface O (which had bonds to 2 Si)": {"ang": [1.69], "bond_index_ICOBI": [0.86]}, "adsorbate S to surface Si (which had bonds to 4 O)": {"ang": [2.15], "bond_index_ICOBI": [0.89]}}, "height_of_its_lowest_S_over_the_outermost_O_ang": -0.75, "largest_move_in_the_slab_but_for_H_ang": {"O": 1.49}, "shortest_distance_to_its_periodic_images_ang": 12.04}, "parts_of_the_energy_eV": {"straining_the_slab": 4.46, "joining_the_two_in_those_shapes": -6.05}, "rVV10's_term_within_the_whole_eV": -0.13, "bader_charges_e": {"net_on_the_adsorbate's_atoms": -0.18, "at_its_closest_bonds_before_and_after": {"surface O (which had bonds to 2 Si)": [-1.68, -1.39], "surface Si (which had bonds to 4 O)": [3.35, 3.23]}}, "shift_of_the_vacuum_level_on_adsorption_eV": -0.01, "moments_muB": {"free_adsorbate": 2.0, "clean_slab": 0.0, "slab_with_the_adsorbate": 0.0, "of_which_on_the_adsorbate_by_hirshfeld": 0.0}, "vibrations": {"about": "Harmonic and unscaled. The slab is fixed but for atoms bonded to the adsorbate (unless 6.5 or more times as heavy as their partner), so some modes are partly the slab's. The zero-point change is with all of it fixed. The adsorbed list has only modes with over 12% of their kinetic energy on the adsorbate. Modes against the surface are rough, and those under 100 cm⁻¹ aren't listed.", "adsorbed_per_cm": [855], "change_of_zero_point_energy_on_adsorption_eV": 0.06}, "other_relaxed_structures": [{"binding": "It is bonded to 1 O and 1 Si of the surface. It accepts 1 hydrogen bond. Within the slab 1 Si–O bond opened.", "closest_bonds": ["adsorbate S to surface O (which had bonds to 2 Si), 1.68 Å", "adsorbate S to surface Si (which had bonds to 4 O), 2.17 Å"], "energy_from_the_same_zero_eV": -1.45}, {"binding": "It has become HOS (with OH from the slab, bonded to the surface's Si). Within the slab 1 Si–O bond opened.", "energy_from_the_same_zero_eV": -1.26}], "structure": {"about": "In Å, from the slab's nearest atom, with z along the outward normal.", "cell_ang": [[12.048, 0.0, 0.0], [-0.184, 12.041, 0.0], [0.0, 0.0, 28.0]], "adsorbate": ["S 0.39 0.86 1.41"], "nearest_atoms_of_the_slab": ["O 0.00 0.00 0.00", "Si -0.38 2.82 1.00", "Si 1.13 -0.32 -1.16", "O 0.43 3.78 2.05", "O 0.05 3.22 -0.49", "H -2.35 -0.22 0.54", "O -1.96 3.05 1.18", "O 1.93 1.02 -1.50", "H 0.06 3.87 2.93", "O 2.13 -1.53 -0.76", "O -3.22 -0.30 0.96"]}}, "orbital_levels_from_the_vacuum_eV": {"about": "A thin slab's edges differ from a thick crystal's, and may be those of either face. An empty level within 1.2 eV of the vacuum is left out.", "r²SCAN+rVV10": {"clean_slab_over_the_whole_zone": {"highest_filled": -8.15, "lowest_empty": -1.94}, "free_adsorbate": {"highest_filled": -6.37, "lowest_empty": -5.07}, "with_the_adsorbate_on_the_mesh": {"highest_filled": -6.74, "lowest_empty": -2.87, "shares_of_those_on_the_adsorbate": [0.71, 0.51]}}, "HSE06": {"clean_slab_over_the_whole_zone": {"highest_filled": -9.09, "lowest_empty": -1.75}, "free_adsorbate": {"highest_filled": -7.0, "lowest_empty": -4.73}, "with_the_adsorbate_on_the_mesh": {"highest_filled": -7.39, "lowest_empty": -2.38, "shares_of_those_on_the_adsorbate": [0.73, 0.49]}}}, "runs_below": "They are those on the slab with its adsorbate, and any that ran out of memory. The references' had like inputs, and are left out with their warnings. The first steps were stopped after six on purpose, which the DFT code can call a failure.", "run_times": ["search for poses with the learned potential PET-MAD-S 1.6.0 and D3 (102 atoms): 487 s on 16 vCPUs (Intel Xeon).", "r²SCAN+rVV10 first steps from several poses in the DFT code, 5 runs (102 atoms): 214 to 296 s each on 8 vCPUs (AMD EPYC).", "r²SCAN+rVV10 relaxation, 5 runs (102 atoms): 51 to 214 s each on 8 vCPUs (AMD EPYC).", "r²SCAN+rVV10 forces at displaced structures, for vibrations, in the DFT code, 2 runs (102 atoms): 362 to 904 s each on 8 vCPUs (AMD EPYC, Intel Xeon).", "r²SCAN+rVV10 single point, 3 runs (102 atoms): 62 to 122 s each on 8 vCPUs (AMD EPYC).", "rev-vdW-DF2 and RPBE single points (102 atoms): 23 s on 8 vCPUs (AMD EPYC).", "HSE06 single point (102 atoms): 19 s on one H200.", "ωB97M-V single point (102 atoms): 18 s on one H200."]}